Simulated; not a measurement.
{"formula": "In2USnBr8", "space_group": "P-1", "property": "band gap", "method": {"name": "HSE06, without phonons or spin–orbit coupling", "program": "dft", "known_error": "We have no test on such magnets, and in our tests on four magnetic dioxides of actinides HSE06 missed the measured gap by 0.3 eV on average."}, "notes": ["The least direct gap is taken within one spin.", "Spin–orbit coupling, which is left out, splits the 5f bands of uranium, and may change this gap markedly.", "HSE06's band edges were sought on its k-mesh, at points where the ground state's bands lie at or near their edges, and where its own levels pointed to a narrower gap. So a place that symmetry doesn't fix is usually taken from those bands, and is only rough.", "Coordinates of k are in the reciprocal axes of the conventional cell.", "The remaining notes are on the crystal's structure and ground state.", "The ground state's moments on uranium are the spins alone, without the orbital moments that spin–orbit coupling brings. The real moments on uranium, and their order, may be quite different, or they may vanish.", "An order of f orbitals can distort a crystal far more here than it really does.", "r²SCAN+U can choose the wrong magnetic order, or give one to a crystal that really has none."], "caution": "The crystal's structure or ground state is in some doubt; see the notes after the results.", "structure": {"cell": {"a": 7.238, "b": 8.035, "c": 8.794, "alpha": 75.48, "beta": 73.11, "gamma": 74.02}, "sites": [["In", "2i", 0.4347, 0.3755, 0.7688], ["U", "1a", 0, 0, 0], ["Sn", "1b", 0, 0, 0.5], ["Br", "2i", 0.1785, 0.6498, 0.0525], ["Br", "2i", 0.2198, 0.6335, 0.5255], ["Br", "2i", 0.2495, 0.071, 0.1594], ["Br", "2i", 0.2562, 0.0623, 0.6872]], "relaxed_in": "r²SCAN+U (U = 1 eV on uranium)", "starting_structure": "a calculated one from the Alexandria database"}, "values": {"band_gap_eV": 1.99, "gap_type": "between opposite spins", "valence_top_at": "near k = (−0.35, 0.06, 0.21)", "conduction_bottom_at": "zone-boundary point k = (0.5, 0.5, 0)", "least_direct_gap_eV": 2.05, "least_direct_gap_at": "near k = (−0.35, 0.06, 0.21)", "band_gap_with_spin_orbit_eV": null, "sizes_of_the_largest_moments_within_atomic_spheres_μB": {"U": 1.94}}, "ground_state": {"method": "r²SCAN+U", "program": "dft", "energy_above_hull_meV_per_atom": 65, "band_gap_eV": 1.1, "band_gap_with_spin_orbit_eV": 1.04, "magnetic_order": "ferromagnetic", "kind_of_order_is_decided_in_this_method": false}, "notes_on_the_results": {"notes": ["The valence top is in the minority spin, and the conduction bottom in the other.", "HSE06 with spin–orbit coupling isn't set up here for magnets. The change that the coupling makes in r²SCAN+U would leave a gap of 1.93 eV, but what it does to this partly filled shell there needn't hold in HSE06.", "The remaining notes are on the crystal's structure and ground state.", "The crystal's relaxation moved far from the starting structure.", "The crystal's relaxation began in space group P2/m with 12 atoms in the primitive cell, and didn't keep that symmetry.", "The magnetic order is undecided, since the lowest states are too close to rank with confidence."]}, "run_times": {"this_property": ["HSE06 single point with band energies, 2 runs (12 atoms, 18 k-points, bands at 9 k-points, spin-polarised): 20 to 45 min each on 16 vCPUs.", "PBEsol+U single point, 2 runs (12 atoms, 8 k-points, spin-polarised): 24 s to 3.4 min each on 4 vCPUs (Intel Xeon).", "PBEsol+U search for the lowest filling of the orbitals (12 atoms, 8 k-points, spin-polarised, light settings): 5.2 min on 4 vCPUs (Intel Xeon).", "Together these used 18 vCPU-hours."]}}